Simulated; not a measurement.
{"formula": "CuZnNiF6", "space_group": "P4_2nm", "property": "electric field gradients and quadrupole couplings", "method": {"name": "r²SCAN+U (U = 3 eV on Cu and 2.4 eV on Ni)", "program": "our DFT code", "known_error": "In our tests on 74 crystals, none a known magnet or with a U, 83 quadrupole couplings lay typically 10% from the measured ones, but small ones can be far off, and in four salts with nearly degenerate d orbitals Fe's Mössbauer splittings were mostly 1.6 to 3 times too large."}, "notes": ["The gradients are for atoms at rest. Vzz is the tensor's principal value of largest size. A coupling is the size of eQVzz/h, for the isotope's tabulated quadrupole moment Q (Stone, IAEA, INDC(NDS)-0833, 2021). A site's number counts its element's sites in the structure's order.", "The gradient at Ni is less sure than the known error says. In our repeats of gradients over 0.3 × 10²¹ V/m² that passed our other checks, our DFT code's and VASP's sizes differed by over a quarter at 17 of 48 sites of Ni and 12 of 44 of Ir, against 4% of all others.", "The gradients are those of the magnetic state, whose order, uneven filling of the orbitals or slight distortion can give a site a gradient or an asymmetry that the structure's symmetry forbids. Where it makes a site's atoms differ, the largest is given. An NQR line leaves out the hyperfine field of that order, which would split it.", "The remaining notes are on the crystal's structure and ground state.", "In our tests on five chlorides and bromides, the gap in r²SCAN with a U was up to 1.5 eV too narrow. We have tested no fluoride, whose gap may be several eV too narrow.", "r²SCAN+U can choose the wrong magnetic order, or give one to a crystal that really has none.", "Where Cu is beyond divalent, the gap and the moments can be false: r²SCAN with a U gave both to LaCuO₃, whose films are paramagnetic metals (Wang et al., arXiv:2504.07369, 2025)."], "caution": "Some of these results are doubtful; see the notes after them.", "values": {"sites": {"Cu": {"Vzz_1e21_V_per_m2": 30.8, "asymmetry": 0.21, "Vzz_axis": "at right angles to c (towards a neighbouring F)", "isotope": "63Cu", "quadrupole_coupling_size_MHz": 164, "highest_NQR_line_MHz": 82.6}, "Zn": {"Vzz_1e21_V_per_m2": -3.26, "asymmetry": 0.85, "isotope": "67Zn", "quadrupole_coupling_size_MHz": 9.62, "highest_NQR_line_MHz": 2.61}, "Ni": {"Vzz_1e21_V_per_m2": -3.91, "asymmetry": 0.02, "isotope": "61Ni", "quadrupole_coupling_size_MHz": 15.3, "highest_NQR_line_MHz": 7.65}, "F1": {"Vzz_1e21_V_per_m2": -8.77, "asymmetry": 0.46}, "F2": {"Vzz_1e21_V_per_m2": -9.78, "asymmetry": 0.85}, "F3": {"Vzz_1e21_V_per_m2": -8.81, "asymmetry": 0.52}}}, "structure": {"cell": {"a": 4.615, "c": 9.513}, "sites": [["Cu", "2a", 0, 0, 0], ["Zn", "2a", 0, 0, 0.3316], ["Ni", "2a", 0, 0, 0.6665], ["F", "4c", 0.1976, 0.1976, 0.829], ["F", "4c", 0.2041, 0.2041, 0.5005], ["F", "4c", 0.1996, 0.1996, 0.1679]], "relaxed_in": "r²SCAN+U (U = 3 eV on Cu and 2.4 eV on Ni)", "starting_structure": "a calculated one from the Alexandria database"}, "ground_state": {"method": "r²SCAN+U", "program": "our DFT code", "energy_above_hull_meV_per_atom": 14, "magnetic_order": "ferrimagnetic", "kind_of_order_is_decided_in_this_method": false}, "notes_on_the_results": {"notes": ["By Löwdin's projections, Cu's d orbitals hold 9.13 electrons, and dxy + dx²−y² − (dxz + dyz)/2 − dz² is +0.81, with z along the axis of Vzz. These counts move charge from anions to cations, so they compare only between sites with like neighbours, and to about 0.03 electron. A positive imbalance makes Vzz more positive, but uneven p orbitals, which aren't counted, often outweigh it.", "Where the asymmetry is near 1, Vzz's sign and axis say little.", "The remaining notes are on the crystal's structure and ground state.", "The magnetic order is undecided, since the lowest states are too close to rank with confidence.", "The electrons with a U may settle in several states, and this is the lowest that a search found in this cell."]}, "run_times": {"this_property": ["Our DFT code, r²SCAN+U single point with electric field gradients (18 atoms, 192 k-points, spin-polarised): 78 s on 4 vCPUs (AMD EPYC).", "Our DFT code, r²SCAN+U single point (18 atoms, 192 k-points, spin-polarised): 1.8 min on 4 vCPUs (AMD EPYC).", "Together these used 13 vCPU-minutes."]}}